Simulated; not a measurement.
{"formula": "Sr3VO6", "space_group": "Cmc2_1", "property": "a calculation that gave no result", "of": {"calculation": "a slab", "settings": {"faces": 3, "most_electrons": 3000, "hybrid_electrons": 1650, "states": true, "thickness": 12, "hybrid": true}, "face": "(1 1 1)", "cut": "2 of 2"}, "method": {"name": "a slab, for the crystal as relaxed in r²SCAN", "program": "dft"}, "notes": ["Those differ slightly, which adds to the error of any difference between the runs, and can by itself fail a check.", "The remaining notes are on the crystal's structure and ground state.", "Where the moments lie on non-metals, the gap in r²SCAN can be far narrower than a hybrid functional's.", "r²SCAN can choose the wrong magnetic order, or give one to a crystal that really has none."], "caution": "The crystal's structure or ground state is in some doubt; see the notes after the results.", "structure": {"cell": {"a": 9.893, "b": 12.388, "c": 5.439}, "sites": [["Sr", "4a", 0, 0.1039, 0], ["Sr", "8b", 0.1938, 0.3912, 0.0339], ["V", "4a", 0, 0.3047, 0.5765], ["O", "4a", 0, 0.2939, 0.2601], ["O", "4a", 0, 0.4353, 0.6798], ["O", "8b", 0.1382, 0.2445, 0.7071], ["O", "8b", 0.1626, 0.0091, 0.2682]], "relaxed_in": "r²SCAN", "starting_structure": "a calculated one from the Alexandria database"}, "ground_state": {"method": "r²SCAN", "program": "dft", "energy_above_hull_meV_per_atom": 79, "magnetic_order": "antiferromagnetic"}, "notes_on_the_results": {"notes": ["The slab of (1 1 1) gave no values. A run needed more time or memory than it was given.", "The remaining notes are on the crystal's structure and ground state.", "In its magnetic order, a distortion strains the crystal by up to 0.4% and shifts atoms by up to 0.08 Å, which is averaged out in the structure that is given."]}, "run_times": {"this_calculation": ["The learned potential PET-OMat, first guess at the structure, which DFT may not use (40 atoms): 12 s on 4 vCPUs (AMD EPYC).", "The learned potential PET-OMat, screening and relaxations of candidate slabs, 4 runs: from 2.9 min (at most 96 atoms, 1 face) to 11 min (at most 200 atoms, 7 faces) on 16 vCPUs (AMD EPYC), summing to 22 min.", "r²SCAN single point, with its SCF unconverged, 4 runs (200 atoms, 6 k-points, spin-polarised, cell with vacuum): 78 min to 3.0 h each on 32 vCPUs (AMD EPYC), summing to 8.2 h.", "r²SCAN single point, with its SCF unconverged (120 atoms, 6 k-points, spin-polarised, cell with vacuum): 48 min on 16 vCPUs (AMD EPYC).", "r²SCAN single point, out of memory, 2 runs (200 atoms, 6 k-points, spin-polarised, cell with vacuum): 4 to 5 s each on 32 vCPUs (AMD EPYC).", "r²SCAN single point, 12 runs (spin-polarised): from 43 s (40 atoms, 24 k-points) to 9.7 min (40 atoms, 330 k-points) on 16 vCPUs (AMD EPYC), summing to 35 min.", "r²SCAN single point (120 atoms, 30 k-points, spin-polarised, cell with vacuum): 8.9 min on 32 vCPUs (AMD EPYC).", "r²SCAN relaxation in a fixed cell, 2 runs (spin-polarised, cell with vacuum): 22 min (80 atoms, 4 k-points, 7 steps) and 65 min (120 atoms, 9 k-points, 5 steps) on 16 vCPUs (AMD EPYC).", "r²SCAN single point with band energies, 3 runs (spin-polarised): from 25 s (40 atoms, 16 k-points, bands at 1 k-point) to 8.4 min (120 atoms, 9 k-points, bands at 14 k-points, cell with vacuum) on 16 vCPUs (AMD EPYC), summing to 16 min.", "HSE06 single point with band energies (40 atoms, 16 k-points, bands at 1 k-point, spin-polarised): 2.3 min on 32 vCPUs (AMD EPYC).", "HSE06 single point (80 atoms, 4 k-points, spin-polarised, cell with vacuum): 2.6 h on 32 vCPUs (AMD EPYC).", "r²SCAN single point (120 atoms, 6 k-points, spin-polarised, cell with vacuum): 47 min on 32 vCPUs (AMD EPYC).", "r²SCAN relaxation in a fixed cell, 2 runs (spin-polarised, cell with vacuum, 6 steps): 2.0 min (80 atoms, 4 k-points) and 6.6 min (120 atoms, 9 k-points) on 16 vCPUs (AMD EPYC).", "HSE06 single point, unfinished (80 atoms, 4 k-points, spin-polarised, cell with vacuum): 5.0 h on 32 vCPUs (AMD EPYC).", "Together these used 595 vCPU-hours."]}}